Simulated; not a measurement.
{"formula": "SrNi3Pd4O12", "space_group": "Im-3", "property": "Bader charges", "method": {"name": "r²SCAN+U (U = 2.4 eV on Ni), with Bader's analysis of the density", "program": "our DFT code", "known_error": "In our tests on over 100 crystals, our DFT code's and VASP's mean charges of an element differed by 0.01 e in the median, and by about 0.3 e at most, in perchlorates, where our DFT code's match a calculation with all the electrons."}, "notes": ["A Bader charge is not an oxidation state: in a salt it's usually smaller, and in an alloy it also counts how the atoms share the space.", "Our own script averages the atoms' charges, and gives any maximum of the density on a bond between two like atoms of a non-metal or metalloid to those atoms.", "Electrons between the atoms, as in an electride, count as an atom's unless the density has a maximum there.", "The remaining notes are on the crystal's structure and ground state.", "r²SCAN+U can choose the wrong magnetic order, or give one to a crystal that really has none."], "caution": "The crystal's structure or ground state is in some doubt; see the notes after the results.", "values": {"mean_charges_e": {"Sr": 1.63, "Ni": 1.39, "Pd": 1.49, "O": -0.98}, "mean_basin_volumes_Å3": {"Sr": 14.4, "Ni": 9.4, "Pd": 10.8, "O": 10.6}}, "structure": {"cell": {"a": 7.52}, "sites": [["Sr", "2a", 0, 0, 0], ["Ni", "6b", 0, 0.5, 0.5], ["Pd", "8c", 0.25, 0.25, 0.25], ["O", "24g", 0, 0.1783, 0.3123]], "relaxed_in": "r²SCAN+U (U = 2.4 eV on Ni)", "starting_structure": "a calculated one from the Open Quantum Materials Database"}, "ground_state": {"method": "r²SCAN+U", "program": "our DFT code", "energy_above_hull_meV_per_atom": 96, "magnetic_order": "ferromagnetic", "kind_of_order_is_decided_in_this_method": false}, "notes_on_the_results": {"notes": ["The remaining notes are on the crystal's structure and ground state.", "The magnetic order is undecided, since the lowest states are too close to rank with confidence.", "The crystal comes out as a metal with its U, which suits insulators: a U favours moments, and an order of charges or orbitals that would open a gap can be missed."]}, "run_times": {"this_property": ["Our DFT code, r²SCAN+U single point with Bader charges (20 atoms, 8×8×8 k-mesh, spin-polarised): 32 s on 16 vCPUs (AMD EPYC)."]}}